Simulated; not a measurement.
{"formula": "PdSbAs2", "space_group": "C2/m", "property": "electric field gradients and quadrupole couplings", "method": {"name": "r²SCAN", "program": "dft", "known_error": "In our tests on 74 crystals, 83 quadrupole couplings of various elements lay typically 10% from the measured ones, and within 25% four times in five, though small ones can be far off."}, "notes": ["The gradients are for atoms at rest. Vzz is the tensor's principal value of largest size. A coupling is the size of eQVzz/h, for the isotope's tabulated quadrupole moment Q (Stone, IAEA, INDC(NDS)-0833, 2021).", "Spin–orbit coupling is left out, which can move the gradients at and beside Sb. In our tests it moved some heavy elements' by next to nothing, and Bi's in Bi₂Se₃ by over half."], "caution": "Some of these results are doubtful; see the notes after them.", "values": {"sites": {"Pd": {"Vzz_1e21_V_per_m2": null}, "Sb": {"Vzz_1e21_V_per_m2": 19.6, "asymmetry": 0.89, "isotope": "121Sb", "quadrupole_coupling_size_MHz": 257, "highest_NQR_line_MHz": 69.3}, "As": {"Vzz_1e21_V_per_m2": -8.94, "asymmetry": 0.54, "Vzz_axis": "towards a neighbouring Pd", "isotope": "75As", "quadrupole_coupling_size_MHz": 67.2, "highest_NQR_line_MHz": 35.2}}}, "structure": {"cell": {"a": 11.448, "b": 3.627, "c": 4.266, "beta": 109.23}, "sites": [["Pd", "2a", 0, 0, 0], ["Sb", "2d", 0, 0.5, 0.5], ["As", "4i", 0.232, 0, 0.1727]], "relaxed_in": "r²SCAN", "starting_structure": "a calculated one from the Alexandria database"}, "ground_state": {"method": "r²SCAN", "program": "dft", "energy_above_hull_meV_per_atom": 92, "magnetic_order": "none"}, "notes_on_the_results": {"notes": ["In 10²¹ V/m², Vzz comes out as −5.09 (asymmetry 0.17) at Pd. That isn't given as a value, since it's what is left of large parts that cancel, on which our codes have disagreed.", "By Löwdin's projections, As's p orbital along the axis of Vzz holds 1.25 electrons, and the two across it 1.04 each on average. These counts move charge from anions to cations, so they compare only between sites with like neighbours, and to about 0.03 electron. In our tests such counts followed large changes of a gradient, but not always those of about 10%.", "At Sb, a coarser mesh of k-points may change the gradient by up to a quarter, or by 0.04 × 10²¹ V/m² where it is small.", "Where the asymmetry is near 1, Vzz's sign and axis say little."]}, "run_times": {"this_property": ["r²SCAN single point with electric field gradients, 2 runs (4 atoms): 22 s (5,184 k-points) and 37 s (13,000 k-points) on 16 vCPUs.", "r²SCAN single point (4 atoms, 2,560 k-points): 18 s on 16 vCPUs (AMD EPYC).", "Together these used 21 vCPU-minutes."]}}